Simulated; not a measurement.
{"molecule": "SnH2Me", "what": "The cross section and rate for the ionisation of dihydrido(methyl)tin by electrons, with its polarisability, in the gas", "formula": "CH5Sn", "ligands": {"Me": "methyl"}, "about": "Each species is calculated as one molecule in vacuum, in its lowest form found. Molecules are chosen to fill series, and some have never been made.", "series": ["The ions of MH2Me, in the gas", "The ions of SnMeX2, in the gas", "The ions of SnH2X, in the gas", "The ions of SnHₙMe, in the gas", "The ions of SnH₃₋ₙMeₙ, in the gas", "The ions of SnH2Meₙ, in the gas"], "method": {"structure": "The lowest form found of the neutral, a doublet, from starts that the learned potential OrbMol-v2 proposed. It was relaxed in ωB97X-D3(BJ), in PySCF.", "cross_section": "The binary-encounter-Bethe (BEB) model of Kim and Rudd (Phys. Rev. A 50, 3954), a formula with no fitted constant, on the binding and kinetic energies of Hartree–Fock orbitals from PySCF 2.15.1. Those are in def2-TZVP. The level with the largest share (94%) of the orbital that ωB97X-D3(BJ)'s ion lacks is moved to ωB97M-V's vertical ionisation energy, as is any that lies above that, and the others keep Hartree–Fock's energies, which are often too deep. The rates depend strongly on those levels, so they're rougher than the peak. It's the total over all the ions that a collision gives, but leaves out excitation followed by autoionisation. Orbitals of like energies are listed together. Atoms beyond Ne have that basis uncontracted, and SBKJC core potentials, after Huo and Kim (Chem. Phys. Lett. 319, 576). Ionisation from those cores is left out.", "on_G₀W₀'s_levels": "The same sum, on ωB97X-D3(BJ)'s orbitals in that basis, with their binding energies from PySCF's G₀W₀ (density-fitted, by analytic continuation), and with no level moved. Each estimates a band of the photoelectron spectrum, without spin–orbit coupling, though beyond about 20 eV a real band often breaks up into satellites. Levels that DFT puts deeper than 40 eV only keep DFT's energies, and are marked so. A level's make-up is Löwdin's, in the free atoms' orbitals. Each spin has levels of its own, which only roughly stand for the ion's multiplets.", "dipole_and_polarisability": "ωB97M-V without its VV10 term, in PySCF, with all electrons in x2c-TZVPPall and diffuse functions. The polarisability is the electronic part alone, from the dipole in small static fields."}, "checks_against_measurements": ["On 13 measured peak cross sections of main-group molecules (etchants, CO2 and halides of Si, Ga, Ge and Sn), BEB on Hartree–Fock's levels is off by a mean of 1.54 Å² (20.6%), and it misses the limits that were set beforehand (20% in values, 50% in their differences, and 85% of those with the right sign). Its mean signed error is -9.8%, and its largest is 3.71 Å². Its differences between related molecules are 38% off, and 10 of the 11 that are clearly not zero have the right sign. On those 13, BEB on G₀W₀'s levels is off by 22.7%, and misses the limits too. On 7 more (alcohols, oxides of nitrogen and C2H2), which are too few to judge, the two are off by 12.5% and 20.6%, or 16.1% and 19.5% with a rough value for SiMe4.", "The rates, and the cross sections away from the peak, aren't checked.", "On 240 measured photoelectron bands up to 20 eV, of 50 small closed-shell molecules with no metal (matched in order), G₀W₀ is off by a mean of 0.24 eV (1.6%) and at most 1.0 eV, which passes the limit of 3% that was set beforehand. On 58 measured first bands of closed shells, many with heavy atoms, G₀W₀ is off by a mean of 0.15 eV (1.3%) and at most 0.5 eV, which passes the limit of 3% that was set beforehand. Radicals' aren't checked.", "On 16 measured polarisabilities (of hydrides, halides, three metallocenes and OsO4), ωB97M-V is off by a mean of 0.31 Å³ (3.6%), which passes the limit of 6% that was set beforehand, as do its trends. It had no case like this one, so this counts as unchecked."], "vertical_ionisation_energy_eV": {"ωB97M-V": 7.88, "PBE0-D3(BJ)": 7.91, "r²SCAN-D4": 8.0, "B2GP-PLYP-D3(BJ)": 7.89, "CCSD(T)": 7.91}, "Hartree–Fock_orbitals_[binding_eV,kinetic_eV,electrons]": [[8.3, 11.7, 1, "moved to the ionisation energy"], [11.0, 20.8, 1], [11.4, 20.7, 1], [11.6, 12.7, 1], [12.0, 12.9, 1], [15.2, 25.1, 4], [16.6, 10.8, 1], [17.7, 10.2, 1], [25.4, 31.8, 2], [305.3, 435.9, 2]], "BEB_cross_section_Å²": {"8 eV": 0.0222, "10 eV": 0.424, "12 eV": 0.9, "15 eV": 2.06, "20 eV": 4.11, "30 eV": 6.63, "50 eV": 8.13, "70 eV": 8.11, "100 eV": 7.5, "200 eV": 5.54, "500 eV": 3.07, "1000 eV": 1.82}, "its_peak": {"eV": 58, "Å²": 8.2}, "BEB_rate_coefficient_for_Maxwellian_electrons_m³_per_s": {"kT = 2 eV": {"value": 5.2e-16, "with_the_methods'_highest_and_lowest_ionisation_energies": [4.9e-16, 5.2e-16]}, "kT = 3 eV": {"value": 3.1e-15, "with_the_methods'_highest_and_lowest_ionisation_energies": [3e-15, 3.1e-15]}, "kT = 5 eV": {"value": 1.6e-14, "with_the_methods'_highest_and_lowest_ionisation_energies": [1.6e-14, 1.6e-14]}, "kT = 10 eV": {"value": 7e-14, "with_the_methods'_highest_and_lowest_ionisation_energies": [6.9e-14, 7e-14]}}, "on_G₀W₀'s_levels": {"G₀W₀_levels_[binding_eV,kinetic_eV,electrons,make-up]": [[8.1, 12.1, 1, "69% Sn 5p"], [10.7, 21.3, 1, "52% C 2p, 23% Sn 5p"], [11.0, 21.4, 1, "51% C 2p, 23% Sn 5p"], [11.3, 13.2, 1, "64% H 1s, 33% Sn 5p"], [11.6, 13.4, 1, "64% H 1s, 32% Sn 5p"], [14.4, 25.4, 4, "58% C 2p, 37% H 1s"], [15.7, 10.8, 1, "47% Sn 5s, 35% H 1s"], [16.3, 10.6, 1, "51% Sn 5s, 32% H 1s"], [22.4, 32.3, 2, "51% C 2s, 39% H 1s"], [279.4, 435.5, 2, "99% C 1s", "DFT's"]], "BEB_cross_section_Å²": {"10 eV": 0.353, "12 eV": 0.92, "15 eV": 2.19, "20 eV": 4.45, "30 eV": 7.13, "50 eV": 8.66, "70 eV": 8.62, "100 eV": 7.95, "200 eV": 5.84, "500 eV": 3.24, "1000 eV": 1.91}, "its_peak": {"eV": 58, "Å²": 8.73}, "BEB_rate_coefficient_for_Maxwellian_electrons_m³_per_s": {"kT = 2 eV": 5e-16, "kT = 3 eV": 3.2e-15, "kT = 5 eV": 1.7e-14, "kT = 10 eV": 7.5e-14}, "agreement": "Its first level, at 8.09 eV, is 3% above ωB97M-V's vertical ionisation energy without its spin–orbit shift. Its peak is 6% above that on Hartree–Fock's levels, and its rate at kT = 3 eV is 2% above theirs."}, "in_ωB97M-V": {"dipole_moment_D": 0.8, "mean_polarisability_Å³": 8.95}, "atoms_in_ωB97X-D3(BJ)_Å": "Sn 0.000 0.000 0.000; H 1.391 0.840 0.557; H -0.123 0.230 -1.698; C 0.210 -2.093 0.424; H -0.657 -2.642 0.057; H 1.107 -2.467 -0.076; H 0.308 -2.252 1.497", "run_times": ["ωB97X-D3(BJ) relaxations of a neutral species, with its vibrations, and its single points in four functionals and with spin–orbit coupling, and its ions at that structure, its Hartree–Fock orbitals and its dipole in small fields, in PySCF (7 atoms): 194 s on 4 vCPUs (AMD EPYC).", "ωB97X-D3(BJ) single points of a neutral and its cation, with the neutral's Hartree–Fock orbitals and G0W0 levels, in PySCF (7 atoms): 33 s on 4 vCPUs (Intel Xeon)."]}